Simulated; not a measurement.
{"material": "amorphous La₅₉Hf₂₉Al₁₂ oxide", "nominal_atomic_percent": {"Al": 4.54, "Hf": 10.96, "La": 22.31, "O": 62.19}, "how_its_cells_were_made": "The learned potential PET-MAD-S 1.6 cooled 6 melts of about 100 atoms (starting temperature 4200 to 4500 K) at 92 to 290 K/ps, with its pressure corrected to DFT's, to 45% of their starting temperature, and then to 300 K in a few ps. VASP, in r²SCAN+rVV10 without spin, then relaxed each glass's atoms and volume at 0 K. Springs kept the hot anions from pairing. So fast a quench leaves more disorder than a real glass has, and the composition may really crystallise or unmix.", "cell": "Number 3 of 6. One cell's values scatter about the glass's.", "atoms_in_the_cell": {"Al": 5, "Hf": 11, "La": 23, "O": 64}, "structure": {"method": "A learned potential's quench, last relaxed in r²SCAN+rVV10 by our DFT code.", "cubic_cell_side_angstrom": 11.532, "positions_angstrom": {"Al": [[5.16, 11.04, 5.4], [11.1, 4.81, 1.32], [2.36, 10.05, 6.11], [10.36, 10.14, 3.25], [10.68, 8.16, 5.38]], "Hf": [[11.1, 3.54, 4.31], [6.99, 8.61, 10.09], [3.92, 8.1, 0.92], [8.93, 10.98, 10.42], [4.91, 11.52, 8.23], [10.62, 1.19, 2.14], [5.8, 2.41, 5.96], [10.51, 2.22, 10.56], [5.05, 1.63, 2.88], [8.71, 1.32, 5.0], [10.98, 4.0, 7.95]], "La": [[8.63, 5.52, 10.46], [11.34, 8.66, 0.62], [1.74, 5.98, 6.54], [4.86, 8.13, 4.31], [1.57, 5.64, 10.21], [2.4, 10.58, 2.78], [4.92, 11.32, 11.47], [2.81, 8.95, 9.24], [2.39, 2.21, 5.5], [8.65, 6.62, 2.63], [11.01, 11.3, 6.92], [5.08, 5.12, 0.07], [2.05, 2.77, 1.15], [10.44, 8.1, 8.97], [2.22, 2.1, 9.14], [7.76, 9.1, 6.56], [1.79, 6.37, 3.21], [7.22, 9.99, 2.37], [8.26, 5.32, 6.07], [7.81, 3.0, 1.61], [5.35, 6.12, 7.87], [7.4, 2.65, 8.9], [5.33, 5.05, 3.86]], "O": [[6.32, 9.98, 4.7], [6.77, 7.82, 2.91], [3.38, 6.71, 11.09], [9.47, 2.49, 3.31], [8.79, 7.95, 10.8], [10.74, 5.06, 3.03], [5.92, 4.34, 6.44], [8.89, 11.21, 6.02], [1.61, 0.11, 5.92], [1.31, 5.02, 1.18], [2.74, 9.26, 4.59], [0.88, 7.89, 10.25], [4.44, 2.97, 4.5], [0.73, 1.95, 3.12], [11.37, 2.03, 8.58], [10.73, 3.09, 1.06], [9.61, 0.79, 0.44], [8.26, 9.87, 8.86], [9.26, 11.52, 3.27], [4.69, 9.63, 2.14], [5.24, 3.45, 1.95], [6.13, 0.39, 6.6], [5.72, 7.76, 11.39], [6.27, 4.7, 9.67], [6.38, 0.83, 1.64], [3.13, 6.71, 8.29], [1.4, 9.37, 7.41], [1.46, 4.16, 4.52], [11.5, 5.98, 8.24], [11.09, 4.13, 10.08], [10.64, 1.79, 5.55], [3.07, 3.65, 10.71], [3.23, 9.71, 11.42], [7.34, 7.27, 8.58], [7.63, 4.81, 3.9], [9.11, 7.39, 5.05], [3.55, 0.98, 1.65], [1.55, 3.74, 7.46], [4.13, 0.38, 4.3], [9.55, 8.9, 2.32], [5.38, 9.74, 9.15], [10.36, 6.21, 0.6], [10.53, 4.49, 5.97], [10.14, 8.86, 6.93], [8.56, 3.14, 10.9], [5.84, 1.04, 9.65], [6.72, 1.66, 4.19], [11.12, 9.73, 4.71], [4.18, 1.92, 7.21], [4.09, 10.26, 6.62], [1.92, 8.32, 1.84], [6.27, 7.17, 5.97], [3.18, 11.52, 9.2], [8.99, 4.4, 8.25], [7.84, 2.54, 6.4], [9.15, 1.07, 9.34], [7.42, 5.18, 0.94], [4.15, 6.52, 2.29], [0.47, 7.12, 4.99], [7.25, 10.29, 11.43], [3.52, 6.19, 4.99], [0.87, 1.6, 11.15], [0.03, 10.83, 2.12], [10.68, 10.1, 10.36]]}}, "density": {"method": "The volume that VASP's r²SCAN+rVV10 gave after the learned potential's quench.", "known_error": "It was 4% from the measured density (root mean square) in 45 oxide glasses and dense films.", "g_per_cm3": 6.84}, "thermal_conductivity": {"method": "Calculated by the harmonic theory of Allen and Feldman, in r²SCAN+rVV10 without spin, by our plane-wave PAW DFT code. That relaxed the cell's atoms again at its volume, to 0.003 eV/Å, and found its force constants by perturbation theory, at 500 eV and Γ. They were interpolated to 4×4×4 wavevectors, with the long-ranged forces of the Born charges. A mode's diffusivity sums its couplings to the others by the heat flux, and we gave that sum's delta function a Gaussian's standard deviation of 0.91 meV, which is four spacings of the lower half of the modes. The modes have Bose–Einstein statistics, and the structure is frozen at every temperature. Anharmonicity, the long free paths of sound waves, any electrons' heat and a film's interfaces are left out.", "known_error": "It usually reads low, and it failed its check on films. For about 55 bulk oxide glasses at room temperature, it gave a median 0.8 of the measured value, and 0.65 to 1.1 for eight in ten. About a quarter of those were measured as diffusivities, which we multiplied by our own heat capacities. For 19 oxide and nitride films the median was 0.8 too, but that range was 0.5 to 1.6, and it predicted the changes between one laboratory's films no better than assuming none. In–Zn and In–Ga–Zn oxides read 0.45 to 0.75, and no oxide of Hf or Zr could be checked. Other temperatures are nearly unchecked, and the cold values can be much lower still, as Si₃N₄'s was at 100 K.", "at_300_k_w_per_m_k": 0.743, "along_x_y_and_z_at_300_k_w_per_m_k": [0.718, 0.749, 0.763], "by_temperature_w_per_m_k": {"100 K": 0.406, "150 K": 0.542, "200 K": 0.636, "250 K": 0.7, "300 K": 0.743, "400 K": 0.795, "500 K": 0.822, "600 K": 0.838}}, "dielectric_response": {"method": "Perturbation theory in r²SCAN+rVV10 by our DFT code, on a shifted 2×2×2 mesh, with the ions' part from the harmonic modes at Γ. One soft mode can dominate that part in a cell.", "known_error": "These weren't themselves checked against measurements. In 356 oxide cells both constants were a median 2% above those of a method in VASP, whose static constant erred by about 25% against measured oxides. That one was 1.6 to 1.8 times too high for five of nine films with much La or Zr, and only 0.4 to 0.6 of the four highest measured constants, those of Nb₂O₅, SrTa₂O₆, LaLuO₃ and a bismuth borate.", "electronic_dielectric_constant": 4.13, "static_dielectric_constant": 21.8, "mean_born_charges_e": {"Al": 2.68, "Hf": 4.7, "La": 4.12, "O": -2.5}}, "notes_on_the_results": {"remarks": ["1 of the 6 melts showed Bragg peaks at first, and ended amorphous only when cooled again, faster."]}, "run_times": ["r²SCAN+rVV10 relaxation, perturbation theory with a field and Allen–Feldman sums in our DFT code (103 atoms): 602 s on 16 vCPUs (AMD EPYC)."]}